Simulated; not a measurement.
{"formula": "Zr2Cu2In", "space_group": "P4/mbm", "property": "plasma frequency and Fermi velocity", "method": {"name": "r²SCAN", "program": "The DFT code and BoltzTraP2 26.3.1", "known_error": "In our tests on 28 metals, its plasma frequencies missed the measured ones by 13% in the median and were mostly too high, most of all in the magnets Fe and FeSn, at 1.7 and 2.6 times the measured."}, "notes": ["BoltzTraP2 interpolated the bands from 130 irreducible k-points. The sums over the Fermi surface are at 300 K, without spin–orbit coupling. The plasma frequency is Drude's, unscreened. All electrons are taken to have one mean free path λ, which isn't calculated. Correlations that make electrons heavier are left out."], "values": {"plasma_frequency_eV": 2.49, "rms_fermi_velocity_1e5_m_per_s": 2.67, "resistivity_times_mean_free_path_1e-16_ohm_m2": 23.3, "lowest_plasma_frequency_eV": 1.97, "highest_plasma_frequency_eV": 3.28, "resistivity_times_mean_free_path_along_best_axis_1e-16_ohm_m2": 13.2, "resistivity_times_mean_free_path_along_worst_axis_1e-16_ohm_m2": 37.7}, "structure": {"cell": {"a": 7.119, "c": 3.543}, "sites": [["Zr", "4g", 0.1709, 0.6709, 0], ["Cu", "4h", 0.3773, 0.8773, 0.5], ["In", "2b", 0, 0, 0.5]], "relaxed_in": "r²SCAN", "starting_structure": "a calculated one from the Alexandria database"}, "ground_state": {"method": "r²SCAN", "program": "dft", "energy_above_hull_meV_per_atom": 22, "magnetic_order": "none"}, "notes_on_the_results": {"notes": ["The plasma frequency is 1.97 eV in the ab plane and 3.28 along c, with a root mean square of 2.49. On their own k-mesh, these sums have 0.60 states per eV and atom at the Fermi level.", "The resistivity times λ is 37.7 × 10⁻¹⁶ Ω m² in the ab plane and 13.2 along c, with a harmonic mean of 23.3.", "The remaining notes are on the crystal's structure and ground state.", "The crystal lies 22 meV per atom above another structure of this formula, one from OQMD in space group P4_2/mnm."]}, "run_times": {"this_property": ["r²SCAN single point with band energies (10 atoms, 252 k-points, bands at 54 k-points): 27 s on 4 vCPUs (Intel Xeon).", "r²SCAN single point with band energies, 2 runs (10 atoms, 252 k-points): 9 s (bands at 130 k-points) and 23 s (bands at 320 k-points) on 16 vCPUs (Intel Xeon).", "BoltzTraP2, band interpolation and Boltzmann transport, 2 runs (10 atoms, 7 bands): 3 s (54 irreducible k-points) and 4 s (130 irreducible k-points) on 4 vCPUs (AMD EPYC).", "Together these used 11 vCPU-minutes."]}}